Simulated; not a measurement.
{"formula": "CsSrYBr6", "space_group": "P-31c", "property": "band gap", "method": {"name": "HSE06, without phonons or spin–orbit coupling, but for the values that name the coupling", "program": "dft"}, "notes": ["HSE06's band edges were sought on its k-mesh, at points where the ground state's bands lie at or near their edges, and where its own levels pointed to a narrower gap. So a place that symmetry doesn't fix is usually taken from those bands, and is only rough.", "Coordinates of k are in the reciprocal axes of the conventional cell."], "structure": {"cell": {"a": 7.69, "c": 14.588}, "sites": [["Cs", "2b", 0, 0, 0], ["Sr", "2c", "1/3", "2/3", 0.25], ["Y", "2d", "2/3", "1/3", 0.25], ["Br", "12i", 0.0227, 0.3943, 0.6361]], "relaxed_in": "r²SCAN+rVV10", "starting_structure": "a calculated one from the Alexandria database"}, "values": {"band_gap_eV": 5.91, "gap_type": "indirect, but nearly direct", "valence_top_at": "near k = (0.33, 0, 0)", "conduction_bottom_at": "near k = (0.27, 0.27, 0.33)", "least_direct_gap_eV": 5.93, "least_direct_gap_at": "near k = (0.67, −0.33, 0.23)", "band_gap_with_spin_orbit_eV": 5.81}, "ground_state": {"method": "r²SCAN+rVV10", "program": "dft", "energy_above_hull_meV_per_atom": 51, "band_gap_eV": 5.12, "magnetic_order": "none"}, "notes_on_the_results": {"notes": ["At their nearest, the two edges' k-points lie 0.27 Å⁻¹ apart.", "The gap with spin–orbit coupling is HSE06's, less the 0.10 eV that the coupling takes from the gap in r²SCAN on this structure."], "on_the_method": {"known_error": "In our tests on ten ionic halides to which it gave 4 to 6 eV, HSE06 was 1.1 to 2.6 eV narrower than the measured band gap."}}, "run_times": {"this_property": ["HSE06 single point with band energies (18 atoms, 12 k-points, bands at 6 k-points): 58 s on 16 vCPUs (Intel Xeon).", "r²SCAN single point, 2 runs (18 atoms): 7 s (18 k-points) and 18 s (75 k-points) on 4 vCPUs.", "r²SCAN single point with band energies, 2 runs (18 atoms, 18 k-points): 12 s (bands at 29 k-points) and 16 s (bands at 31 k-points) on 16 vCPUs (Intel Xeon).", "r²SCAN+SOC single point with band energies (18 atoms, 18 k-points, with a search for the band edges over many further k-points): 32 s on 16 vCPUs (Intel Xeon).", "Together these used 33 vCPU-minutes.", "Of these, the runs added for a study of the band edges with spin–orbit coupling (methods run: r²SCAN, r²SCAN+SOC) used 18 vCPU-minutes.", "A calculation may also rest on runs that weren't added for it."]}}